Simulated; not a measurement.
{"formula": "CdZn2S3", "space_group": "Cc", "property": "point defect", "of": {"defect": "Al on Zn's site", "site": ["Zn", "4a", 0.0004, 0.417, 0.0028]}, "method": {"name": "r²SCAN supercell at one k-point, searched from several starting structures in PBEsol, corrected for its size, and set against HSE06's band edges", "program": "VASP 6.6.1, with our DFT code for the band edges and the permittivity, and pydefect 0.10.1 for the correction", "known_error": "Twenty donors' levels were 0.15 eV from measured ones on average, but the seven deeper than 0.1 eV were 0.4 off and the worst 1.4; formation energies were 0.5 eV off for Schottky and Frenkel pairs, nearly all in halides, and a like calculation of neutral oxygen vacancies was 0.8 eV off."}, "notes": ["Charges from +1 to −1 were calculated, in a supercell of 48 atoms whose images lie 10.3 Å apart. There, at one mean-value k-point, away from Γ, VASP relaxed twelve defect structures with PBEsol, and then, with r²SCAN, the best at each charge that the defect held. A relaxation stops, often at its first step in the second functional, once it is predicted to gain under 4 meV more in the first or 8 meV in the second, and that gain is counted. One that runs out of steps may have up to 50 meV left. The size correction (after Kumagai and Oba) uses a static permittivity of 8.8 to 8.9 by axis. Of two sites it is on the one that is lowest at a charge of +1, by 0.01 eV in PBEsol. Its other charges were started only there, and on another site its levels may differ.", "The remaining notes are on the crystal's structure and ground state.", "The gap in r²SCAN is typically 20 to 30% too narrow, by our tests."], "caution": "Some of these results are doubtful; see the notes after them.", "values": {"host_band_gap_eV": 2.82, "stable_charges": [1, 0], "transition_levels": [{"charges": "+1/0", "above_valence_band_eV": 2.79, "below_conduction_band_eV": 0.03, "kind": "shallow donor"}], "formation_energy_with_fermi_level_at_valence_band_top_eV": {"+1": -1.87, "0": 0.92}, "formation_energy_with_fermi_level_in_mid_gap_eV": -0.46, "growth_for_these_energies": {"favours_the_defect": "most", "chemical_potentials_from_elements_at_0_K_eV": {"Al": -0.82, "Zn": -0.34}, "in_equilibrium_with": ["the phases into which the crystal would decompose, in its place", "elemental Cd", "solid CdS from the Materials Project", "solid ZnS from the Materials Project", "solid CdAl₂S₄ from the Materials Project"]}}, "structure": {"cell": {"a": 6.787, "b": 11.804, "c": 6.76, "beta": 109.08}, "sites": [["Cd", "4a", 0, 0.0869, 0], ["Zn", "4a", 0.0004, 0.417, 0.0028], ["Zn", "4a", 0.0017, 0.2547, 0.5038], ["S", "4a", 0.1053, 0.4185, 0.3696], ["S", "4a", 0.1357, 0.2625, 0.8717], ["S", "4a", 0.1386, 0.0947, 0.3946]], "relaxed_in": "r²SCAN", "starting_structure": "a calculated one from the Alexandria database"}, "ground_state": {"method": "r²SCAN", "program": "our DFT code", "energy_above_hull_meV_per_atom": 10, "magnetic_order": "none"}, "notes_on_the_results": {"notes": ["Aligned by the mean electrostatic potential, HSE06's valence-band top lies 0.44 eV below r²SCAN's, and its conduction-band bottom 0.20 eV above r²SCAN's, whose gap is 2.19 eV with the supercell's settings. Unless it is said below, a deep level stays put while those edges move, so its depth changes by that edge's shift.", "The level (+1/0) is shallow: no deeper state of its electron was found by a search that began in PBEsol, and a hydrogen-like model with a calculated band mass of 0.19 free-electron masses binds it by roughly 0.033 eV.", "At a charge of +1, it has 4 S at 2.27 Å, where Zn had 4 S at 2.34 Å.", "These energies put the crystal 10 meV per atom above its competing phases of other formulas, which is within the functional's error, so it is taken as level with them, which narrows the chemical potentials' range or fixes them.", "At a charge of −1 the extra electrons spread widely from each of the search's usual starting structures that settled in PBEsol, whose conduction band lies too low. So four distorted starting structures were relaxed again at a k-point where that band lies 0.68 eV higher. The lowest structure that kept those electrons localised was relaxed in r²SCAN at the usual k-point, and kept them there too.", "With the Fermi level at the valence-band top, the formation energy is 4.76 eV at a charge of −1. By these runs that charge is never stable, and in a larger cell the defect may not keep it.", "With the Fermi level less than 1.87 eV above the valence-band top its energy is below zero, so it would form until it had pushed the Fermi level back.", "Only the nearest neighbours are listed, so longer bonds may be left out. HSE06 often makes so wide a gap too narrow, by a few tenths of an eV or, in the widest, by over 2 eV, so levels may lie further from one edge or both than is given, and one just inside the true gap may be missed. The edges' error also passes into the formation energies of charged states, and of those with a shallow or localised carrier."]}, "run_times": {"this_property": ["Our DFT code, r²SCAN single point (12 atoms, 36 k-points): 7 s on 4 vCPUs (AMD EPYC 9R45).", "Our DFT code, HSE06 single point (12 atoms, 36 k-points): 59 s on 16 vCPUs (AMD EPYC).", "Our DFT code, r²SCAN single point with band energies (12 atoms, 80 k-points, bands at 4 k-points): 21 s on 4 vCPUs (AMD EPYC).", "Our DFT code, r²SCAN DFPT Γ-point phonons, permittivity and Born charges with their ground state (12 atoms, 4×4×4 k-mesh, further k-points of its own for the field's response): 87 s on 16 vCPUs (AMD EPYC).", "pydefect, finite-size charge corrections, 12 runs: 1 to 3 s each on 4 vCPUs (AMD EPYC), summing to 23 s.", "Its runs, timed or not, include those on the perfect crystal, and any on an element, but not those behind its hull of competing phases."]}}